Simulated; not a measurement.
{"formula": "K2Cu2MgSe4", "space_group": "C2/m", "property": "orbital make-up of the electronic states", "method": {"name": "r²SCAN, with Löwdin's projections of the states", "program": "our DFT code", "known_error": "In our tests on 61 crystals, our DFT code and VASP agreed within 0.05 eV on a centre and 1 point on a share nine times in ten, but another choice of orbitals often changes a share by 10 to 60% of itself, and typically moves a centre by 0.1 eV, or by 0.3 for an early metal's d and 0.7 for a metal's p."}, "notes": ["Our DFT code projects the states on free atoms' orbitals, made orthogonal by Löwdin's method, and our own script averages over energy, so counts and shares are approximate.", "A shell's centre is the mean energy of the middle 80% of its filled states, over all its element's atoms, and its marks are the means around their 10% and 90% points. Its count includes its share of the bonds, so a formally empty shell has one too.", "Energies are from the Fermi level, and states are counted down to −12 eV, or −17 for K 3p and Se 4p. A shell may have gaps between its marks, so its centre is a mean and needn't be a level. Weight in a distant band can pull a mark far out, and the centre too.", "Densities of states are of both spins, and are converged to about 5%, except beside narrow peaks and in dips. Those at the Fermi level are averaged over about 0.1 eV, so beside a steep edge they take in its tail.", "The empty d shell of K isn't projected on, though those of Ca, Sr and Ba are. So the other atoms' figures take in part of that weight, and can read up to about a fifth higher than they would beside one of those three.", "The rest of the states lies in shells that aren't named, such as most elements' outer s, or in no orbital, as between the atoms. Most metals' empty p shells aren't projected on, so their neighbours' counts and shares take in part of that weight.", "These states are calculated without spin–orbit coupling, which would split Se 4p."], "structure": {"cell": {"a": 14.991, "b": 3.827, "c": 7.827, "beta": 108.79}, "sites": [["K", "4i", 0.126, 0, 0.5453], ["Cu", "4i", 0.3194, 0, 0.0175], ["Mg", "2a", 0, 0, 0], ["Se", "4i", 0.2039, 0, 0.1808], ["Se", "4i", 0.477, 0, 0.2242]], "relaxed_in": "r²SCAN", "starting_structure": "a calculated one from the Alexandria database"}, "values": {"filled_shells": {"K 3p": {"electrons_per_atom": 6.0, "centre_eV": -13.74, "lower_mark_eV": -13.9, "upper_mark_eV": -13.4}, "Cu 3d": {"electrons_per_atom": 9.6, "centre_eV": -2.3, "lower_mark_eV": -3.6, "upper_mark_eV": -0.7}, "Se 4p": {"electrons_per_atom": 5.1, "centre_eV": -2.22, "lower_mark_eV": -4.3, "upper_mark_eV": -0.3}}, "states_at_the_fermi_level_per_eV_per_atom": 0.65, "mean_states_per_eV_per_atom_in_ranges_from_the_fermi_level": {"−1.5 to 0 eV": 0.95, "−0.3 to 0 eV": 1.02, "0 to 0.3 eV": 0.44, "0 to 1.5 eV": 0.15}, "shares_at_the_fermi_level_percent": {"Se 4p": 69, "Cu 3d": 27, "the rest": 4}, "states_at_the_fermi_level_per_eV_per_atom_of_its_element": {"Cu 3d": 0.79, "Se 4p": 1.01}}, "ground_state": {"method": "r²SCAN", "program": "our DFT code", "energy_above_hull_meV_per_atom": 64, "magnetic_order": "none"}, "notes_on_the_results": {"notes": ["Within 1.5 eV of the Fermi level the density of states, per eV and atom and averaged over about 0.1 eV, is highest (1.27) at −0.50 eV. It stays above half of that from −1.63 to +0.03 eV, which reaches beyond those 1.5 eV. Within 1.5 eV of the Fermi level it is lowest (0.000) at the upper end of that range."]}, "run_times": {"this_property": ["Our DFT code, r²SCAN single point with density of states (9 atoms, 500 k-points, 2,916-point k-mesh for the density of states): 86 s on 16 vCPUs (Intel Xeon)."]}}